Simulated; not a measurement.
{"formula": "Ba4RhO6", "space_group": "I4/mmm", "property": "magnetocrystalline anisotropy and orbital moments", "method": {"name": "r²SCAN with spin–orbit coupling, by second variation with a local stand-in for r²SCAN's exchange–correlation kernel in the spins' response", "program": "dft", "known_error": "On 20 ferromagnetic metals in our tests, given their measured structures and orders, it had the measured easy direction for 15 and the anisotropy constant within a factor of two for 10, but another order can reverse its sign."}, "notes": ["These values belong to the calculated collinear order, which may well not be the real one, and another order would have others.", "The finest k-mesh has 1,600 points, with 112 empty bands and a smearing of 0.1 eV.", "An element's sites are numbered as they come in the structure.", "The remaining notes are on the crystal's structure and ground state.", "Without a U, r²SCAN can turn an insulating oxide or halide with moments into a metal.", "r²SCAN can give a metal moments that are too large, or that the real one lacks, and can choose the wrong order."], "caution": "The crystal's structure or ground state is in some doubt; see the notes after the results.", "values": {"anisotropy_constant_MJ_per_m3": null}, "structure": {"cell": {"a": 3.984, "c": 24.274}, "sites": [["Ba", "4e", 0, 0, 0.1941], ["Ba", "4e", 0, 0, 0.4203], ["Rh", "2a", 0, 0, 0], ["O", "4c", 0, 0.5, 0], ["O", "4e", 0, 0, 0.0847], ["O", "4e", 0, 0, 0.3051]], "relaxed_in": "r²SCAN", "starting_structure": "a calculated one, made by putting other elements into a structure from the Materials Project or the Crystallography Open Database and relaxing it with the learned potential PET-OMat"}, "ground_state": {"method": "r²SCAN", "program": "dft", "energy_above_hull_meV_per_atom": 15, "magnetic_order": "ferromagnetic", "kind_of_order_is_decided_in_this_method": false}, "notes_on_the_results": {"notes": ["None of the figures below is given as a value, since it is an oxide or a halide that comes out as a metal, which is often false and then spoils the anisotropy.", "Spin–orbit coupling is added to the collinear state by second variation. In r²SCAN the spin moments within atomic spheres are Rh 0.56, O1 0.16 μB. The net spin moment gives μ₀M = 0.07 T.", "The spins come out lying in the plane at right angles to c. Along c they cost 0.090 meV per magnetic atom more, so K = −0.075 MJ/m³, to within about 0.086 from the k-points and their smearing.", "Orbital moments within atomic spheres, in second variation, with the spins along c and then along a, and positive where parallel to the atom's spin: Rh 0.049 and 0.055; O1 0.005 and 0.010; O2 0.001 and 0.002 μB.", "The remaining notes are on the crystal's structure and ground state.", "The crystal lies 15 meV per atom above another structure of this formula, one built by analogy with a form of Sr₄RhO₆, in space group R-3c.", "The magnetic order is undecided, since the lowest states are too close to rank with confidence.", "The ground state leaves out spin–orbit coupling, which is strong on Rh, and can change or remove the moments, and with them the order and any gap."]}, "run_times": {"this_property": ["r²SCAN single point with force-theorem magnetic anisotropy (11 atoms, 200 k-points, spin-polarised): 97 s on 4 vCPUs (Intel Xeon).", "r²SCAN single point with force-theorem magnetic anisotropy (11 atoms, 200 k-points, 1,600-point k-mesh for the non-self-consistent bands, spin-polarised): 86 s on 16 vCPUs (Intel Xeon).", "pymatgen, Ewald sums of magnetic dipoles: 1 s on 4 vCPUs (AMD EPYC).", "Together these used 29 vCPU-minutes."]}}